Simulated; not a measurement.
{"formula": "BaGd2O4", "space_group": "Pnma", "property": "refractive index and optical absorption", "method": {"name": "r²SCAN by independent particles, moved to HSE06's gap, without excitons, local fields, phonons or spin–orbit coupling", "program": "dft", "known_error": "We have no test on magnets, and in our tests on 54 other crystals with direct gaps over 1.2 eV, it missed the refractive index measured below the gap by 3% on average."}, "notes": ["In a magnet one shift for all transitions is crude, and those within an ion's own shell, which colour many such crystals, are missing. r²SCAN misplaces the f levels of Gd, so the transitions from or to them are unreliable.", "The remaining notes are on the crystal's structure and ground state.", "The gap in r²SCAN is typically 20 to 30% too narrow, by our tests.", "r²SCAN can choose the wrong magnetic order, or give one to a crystal that really has none."], "structure": {"cell": {"a": 10.5, "b": 3.514, "c": 12.259}, "sites": [["Ba", "4c", 0.2475, 0.25, 0.1483], ["Gd", "4c", 0.076, 0.25, 0.3887], ["Gd", "4c", 0.0773, 0.25, 0.8897], ["O", "4c", 0.071, 0.25, 0.575], ["O", "4c", 0.2897, 0.25, 0.8361], ["O", "4c", 0.3816, 0.25, 0.5187], ["O", "4c", 0.4826, 0.25, 0.2829]], "relaxed_in": "r²SCAN", "starting_structure": "a calculated one from the Materials Project"}, "values": {"refractive_index_at_long_wavelengths": 2.0, "electronic_permittivity": 3.99, "refractive_index_at_589_nm": 2.03, "refractive_index_at_589_nm_by_polarisation": {"along a": 2.02, "along b": 2.05, "along c": 2.03}, "birefringence_at_long_wavelengths": 0.03, "birefringence_at_589_nm": 0.032, "abbe_number": 39, "onset_of_direct_absorption_at_1_per_μm_eV": 4.99, "onset_above_band_gap_eV": 0.31, "onset_of_direct_absorption_at_10_per_μm_eV": 5.91, "direct_absorption_at_589_nm_per_μm": 0, "efficiency_of_an_ideal_solar_cell_0.5_μm_thick_by_direct_absorption_percent": 0.0}, "ground_state": {"method": "r²SCAN", "program": "dft", "energy_above_hull_meV_per_atom": 0, "magnetic_order": "antiferromagnetic"}, "notes_on_the_results": {"notes": ["Every transition is moved up by 1.04 eV, which makes the least direct gap 4.68 eV, as in HSE06. That is also its band gap.", "The transition across r²SCAN's least direct gap, at Γ, is forbidden or nearly so: its Kane energy 2|p|²/m is under 0.01 eV. The first transition at that point whose mean Kane energy is 1 eV or more lies 1.16 eV higher.", "Direct absorption that is under 1 per μm, but can still matter in a thick piece, begins at the least direct gap of 4.68 eV.", "Some polarisation reaches 1 per μm at 4.89 eV, and at 5.18 eV all of them do, a spread of 0.28 eV. By axis, it is first reached at 5.18 eV along a, 4.89 eV along b and 4.95 eV along c.", "Up to 12 eV, the mean ε₂, smoothed, has a peak of 5.3 at 8.3 eV.", "The onsets share the error of HSE06's gap. In our tests on crystals other than halides to which it gave 4 to 6 eV, HSE06 missed 14 measured band gaps by 0.4 eV on average, nearly always too narrow, and 28 edges of absorption by as much, either way.", "The remaining notes are on the crystal's structure and ground state.", "An estimate puts this formula's other structure higher. It rests on a stored DFT result in the DFT code's r²SCAN."]}, "run_times": {"this_property": ["HSE06 single point (28 atoms, 12 k-points, spin-polarised): 7.8 min on 16 vCPUs (Intel Xeon).", "r²SCAN single point with independent-particle optics, 2 runs (28 atoms, 108 k-points, spin-polarised): 4.3 min (1 k-point for the optics, 168 empty bands) and 51 min (209 empty bands) on 16 vCPUs (AMD EPYC).", "Together these used 17 vCPU-hours."]}}